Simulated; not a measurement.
{"formula": "Fe5Si2B", "space_group": "I4/mcm", "property": "surface energy and work function", "of": {"face": "(1 1 0)", "terminations": ["Fe2Si2, with 2 Fe at 1.37 Å beneath it as cut", "2 Fe, with Si at 0.71 Å beneath it as cut"]}, "method": {"name": "r²SCAN on a slab", "program": "dft", "known_error": "In our r²SCAN tests on four faces of Fe and Ni, work functions were 0.25 to 1.0 eV too low, and Fe's mean surface energy matched measurement; other magnets' are untested."}, "notes": ["The slab was started in the crystal's magnetic order, and no other was tried at the face.", "The surface stress is rough: in our test on one face of a metal, it went from 0.8 to 1.9 N/m with the mesh and the thickness.", "The moments are sizes, for each element's outermost atoms, however deep those lie. Each is within a sphere whose radius is about 0.4 of its atom's shortest bond, so a change in that bond at the face changes the value by that alone.", "The cut breaks 36.7 Fe–Fe (2.74 to 2.84 Å) and 36.7 Fe–Si (2.30 to 2.60 Å) bonds per nm², for the two new faces together.", "The slab's two sides differ, so its energy and stress are their means, and any pair of numbers is in the order of the terminations.", "The slab is bare and stoichiometric. A learned potential (PET-OMat) chose its cut and starting positions, from which r²SCAN relaxed it, with its middle held. A reconstruction may have been missed, and no other thickness was tried.", "The remaining notes are on the crystal's structure and ground state.", "r²SCAN puts the magnetic metals Cr, Fe and Co too low in energy beside many of their compounds, so one that has been made can seem unstable, most of all where that element is among its competing phases.", "r²SCAN can give a metal moments that are too large, or that the real one lacks, and can choose the wrong order."], "values": {"mean_surface_energy_J_per_m2": 2.39, "work_function_eV": [4.63, 4.5], "mean_tensile_surface_stress_averaged_over_directions_N_per_m": 2.5, "outer_atoms_move_out_from_slab_middle_A": [{"Si": 0.11, "Fe": -0.16}, {"Fe": -0.04}], "moment_within_spheres_of_topmost_atoms_μB": [{"Fe": 2.53}, {"Fe": 2.81}], "their_moment_within_spheres_in_the_crystal_μB": [{"Fe": 2.34}, {"Fe": 2.13}]}, "structure": {"cell": {"a": 8.72, "c": 4.414}, "sites": [["Fe", "4b", 0, 0.5, 0.25], ["Fe", "16k", 0.0692, 0.2092, 0], ["Si", "8h", 0.1692, 0.6692, 0], ["B", "4a", 0, 0, 0.25]], "relaxed_in": "r²SCAN", "starting_structure": "a calculated one from the Materials Project", "slab": {"atoms": 32, "thickness_A": 12.3, "surface_cell": {"a": 4.41, "b": 6.55, "gamma": 70.3}}}, "ground_state": {"method": "r²SCAN", "program": "dft", "energy_above_hull_meV_per_atom": 46, "magnetic_order": "antiferromagnetic"}, "notes_on_the_results": {"notes": ["Another cut of this face gives 2.39 J/m²."]}, "run_times": {"this_property": ["The learned potential PET-OMat, first guess at the structure, which DFT may not use (32 atoms): 8 s on 4 vCPUs (Intel Xeon).", "The learned potential PET-OMat, screening and relaxations of candidate slabs, 3 runs (at most 96 atoms): from 75 s (1 face) to 3.8 min (5 faces) on 16 vCPUs, summing to 6.8 min.", "r²SCAN relaxation in a fixed cell, 4 runs (spin-polarised, cell with vacuum): from 16 min (32 atoms, 54 k-points, 7 steps) to 2.1 h (96 atoms, 18 k-points, 13 steps) on 16 vCPUs, summing to 4.2 h.", "r²SCAN single point, 4 runs (spin-polarised): from 5.2 min (32 atoms, 780 k-points) to 42 min (96 atoms, 45 k-points, cell with vacuum) on 32 vCPUs (AMD EPYC), summing to 74 min.", "r²SCAN single point, 4 runs (32 atoms, spin-polarised): from 4.0 min (117 k-points, cell with vacuum) to 10 min (702 k-points) on 16 vCPUs, summing to 30 min.", "Together these used 116 vCPU-hours.", "These runs were for 4 cuts of its faces together."]}}